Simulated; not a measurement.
{"formula": "Mg5Ni3O8", "space_group": "R-3m", "property": "band gap and magnetic moments under pressure", "method": {"name": "r²SCAN+U (U = 2.4 eV on Ni), from cells of slightly less and more volume with the shape and atoms relaxed, at 0 K", "program": "dft", "known_error": "In our tests of r²SCAN on nine mostly stiff crystals without moments, the gap's dE/d ln V was on average 1.0 eV from the measured one and its dE/dP 7 meV per GPa, though a soft crystal's error per GPa can be many times that, and those tests say nothing of a magnet's slopes."}, "notes": ["The remaining notes are on the crystal's structure and ground state.", "In our tests on oxides of divalent Mn or Ni, the gap in r²SCAN with a U was mostly too narrow, by up to 1.8 eV.", "r²SCAN+U can choose the wrong magnetic order, or give one to a crystal that really has none."], "structure": {"cell": {"a": 5.943, "c": 14.478}, "sites": [["Mg", "3a", 0, 0, 0], ["Mg", "3b", 0, 0, 0.5], ["Mg", "9d", 0.5, 0, 0.5], ["Ni", "9e", 0.5, 0, 0], ["O", "6c", 0, 0, 0.2492], ["O", "18h", 0.1658, 0.8342, 0.0842]], "relaxed_in": "r²SCAN+U (U = 2.4 eV on Ni)", "starting_structure": "a calculated one from the Alexandria database"}, "values": {"gap_slope_with_pressure_meV_per_GPa": 8.1, "gap_slope_with_log_volume_eV": -1.49, "least_direct_gap_slope_with_log_volume_eV": -1.61, "log_moment_slope_with_log_volume": 0.0, "hydrostatic_bulk_modulus_GPa": 183}, "ground_state": {"method": "r²SCAN+U", "program": "dft", "energy_above_hull_meV_per_atom": 8, "band_gap_eV": 4.0, "magnetic_order": "antiferromagnetic"}, "notes_on_the_results": {"notes": ["With 2% less and more volume (steps of 0.02 in ln V), and the shape and atoms relaxed, in the same magnetic order, the pressure changes by +3.82 and −3.51 GPa, which is a bulk modulus of 183 GPa. Each 1% of volume changes a by 0.33% and c by 0.33%.", "The r²SCAN+U gap changes by +29 meV when squeezed and by −31 meV when stretched, so dE/d ln V is −1.49 eV and dE/dP is 8.1 meV per GPa.", "The least direct gap changes by +31 meV when squeezed and by −33 meV when stretched, so its dE/d ln V is −1.61 eV and its dE/dP is 8.8 meV per GPa.", "The integral of the spin density's size, which is 0.38 μB per atom, changes by 0.00% when squeezed and by −0.01% when stretched, so d ln m/d ln V is 0.00."]}, "run_times": {"this_property": ["r²SCAN+U relaxation in a fixed cell, 5 runs (32 atoms, 196 k-points, spin-polarised): from 26 s to 41 s (both of those: 3 steps) on 16 vCPUs (AMD EPYC), summing to 2.8 min.", "r²SCAN+U single point with band energies, 3 runs (32 atoms, 196 k-points, bands at 23 k-points, spin-polarised): 14 to 20 s each on 16 vCPUs (AMD EPYC), summing to 51 s.", "Together these used 58 vCPU-minutes."]}}